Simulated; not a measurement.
{"formula": "Li2ZnCl4", "space_group": "Fd-3m", "property": "electric field gradients and quadrupole couplings", "method": {"name": "r²SCAN", "program": "dft", "known_error": "In our tests on 74 crystals, 83 quadrupole couplings of various elements lay typically 10% from the measured ones, and within 25% four times in five, though small ones can be far off."}, "notes": ["The gradients are for atoms at rest. Vzz is the tensor's principal value of largest size. A coupling is the size of eQVzz/h, for the isotope's tabulated quadrupole moment Q (Stone, IAEA, INDC(NDS)-0833, 2021).", "The remaining notes are on the crystal's structure and ground state.", "The gap of a halide in r²SCAN is typically 25 to 35% too narrow, by our tests."], "values": {"sites": {"Li": {"Vzz_1e21_V_per_m2": 0.051, "asymmetry": 0.0, "isotope": "7Li", "quadrupole_coupling_size_MHz": 0.049, "highest_NQR_line_MHz": 0.025}, "Zn": {"Vzz_1e21_V_per_m2": 0.0}, "Cl": {"Vzz_1e21_V_per_m2": 11.7, "asymmetry": 0.0, "Vzz_axis": "along ⟨111⟩ (towards a neighbouring Zn)", "isotope": "35Cl", "quadrupole_coupling_size_MHz": 23.0, "highest_NQR_line_MHz": 11.5}}}, "structure": {"origin_choice": 2, "cell": {"a": 10.318}, "sites": [["Li", "16c", 0, 0, 0], ["Zn", "8b", 0.375, 0.375, 0.375], ["Cl", "32e", 0.247, 0.247, 0.247]], "relaxed_in": "r²SCAN", "starting_structure": "a measured one from the Crystallography Open Database"}, "ground_state": {"method": "r²SCAN", "program": "dft", "energy_above_hull_meV_per_atom": 0, "magnetic_order": "none"}, "notes_on_the_results": {"notes": ["Among the atoms of Cl, Vzz lies along 4 different directions.", "By Löwdin's projections, Cl's p orbital along the axis of Vzz holds 1.82 electrons, and the two across it 1.95 each on average. These counts move charge from anions to cations, so they compare only between sites with like neighbours, and to about 0.03 electron. In our tests an imbalance of under 0.2 electron followed the gradient poorly."]}, "run_times": {"this_property": ["r²SCAN single point with electric field gradients (14 atoms, 5×5×5 k-mesh): 5 s on 4 vCPUs (AMD EPYC).", "r²SCAN single point (14 atoms, 5×5×5 k-mesh): 7 s on 4 vCPUs (AMD EPYC).", "Together these used 48 vCPU-seconds."]}}